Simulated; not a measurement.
{"formula": "NiWO4", "space_group": "P2/c", "property": "infrared spectrum", "method": {"name": "PBEsol+U (U = 6.2 eV on Ni and 6.2 eV on W), from the harmonic vibrations at Γ and the Born charges", "program": "dft", "known_error": "In our tests of r²SCAN on 200 measured infrared and Raman lines of 41 crystals, half of the frequencies were within 1.6% and nine in ten within 7%, soft ones worst, but no intensity was compared with a measurement; none of those tests was in PBEsol+U."}, "notes": ["By symmetry, the optical modes are 8Ag + 10Bg, seen in Raman spectra alone; and 7Au + 8Bu, seen in infrared spectra alone.", "The lines are at their harmonic, transverse frequencies. Stability away from Γ wasn't calculated. Only some are described one by one, mostly the strongest. Intensities are areas, averaged over directions and for a mole of the formula as it's written. A relative one has the largest as 100, and is null where symmetry forbids the line. Brackets give the direction of the field that is absorbed. Only the main shares of the kinetic energy are given. A line with no motion named may still stretch bonds.", "The values leave out spin–orbit coupling.", "The remaining notes are on the crystal's structure and ground state.", "In our tests on oxides of divalent Mn or Ni, the gap in r²SCAN with a U was mostly too narrow, by up to 1.8 eV.", "r²SCAN+U can choose the wrong magnetic order, or give one to a crystal that really has none."], "caution": "Some of these results are doubtful; see the notes after them.", "structure": {"cell": {"a": 4.611, "b": 5.674, "c": 4.918, "beta": 89.97}, "sites": [["Ni", "2e", 0, 0.1581, 0.25], ["W", "2f", 0.5, 0.6799, 0.25], ["O", "4g", 0.2421, 0.1227, 0.5967], ["O", "4g", 0.2809, 0.392, 0.068]], "relaxed_in": "r²SCAN+U (U = 2.4 eV on Ni and 3 eV on W)", "starting_structure": "a measured one from the Crystallography Open Database"}, "values": {"infrared_active_lines": 15, "strongest_line_cm-1": 730, "its_intensity_km_per_mol": 1376, "total_intensity_km_per_mol": 6176, "highest_polar_longitudinal_frequency_cm-1": 885, "lines": [{"frequency_cm-1": 101, "symmetry": "Bg", "relative_intensity": null, "raman_active": true, "kinetic_energy": "W 88%"}, {"frequency_cm-1": 261, "symmetry": "Bu (⊥ b)", "relative_intensity": 31, "raman_active": false, "kinetic_energy": "O 57%, Ni 30%"}, {"frequency_cm-1": 268, "symmetry": "Bu (⊥ b)", "relative_intensity": 22, "raman_active": false, "kinetic_energy": "O 89%"}, {"frequency_cm-1": 311, "symmetry": "Bu (⊥ b)", "relative_intensity": 39, "raman_active": false, "kinetic_energy": "O 68%, Ni 30%"}, {"frequency_cm-1": 322, "symmetry": "Au (∥ b)", "relative_intensity": 24, "raman_active": false, "kinetic_energy": "O 91%"}, {"frequency_cm-1": 510, "symmetry": "Au (∥ b)", "relative_intensity": 22, "raman_active": false, "kinetic_energy": "O 96%", "motion": "stretches W–O"}, {"frequency_cm-1": 542, "symmetry": "Bu (⊥ b)", "relative_intensity": 98, "raman_active": false, "kinetic_energy": "O 89%", "motion": "stretches W–O"}, {"frequency_cm-1": 658, "symmetry": "Au (∥ b)", "relative_intensity": 46, "raman_active": false, "kinetic_energy": "O 97%", "motion": "stretches W–O"}, {"frequency_cm-1": 730, "symmetry": "Bu (⊥ b)", "relative_intensity": 100, "raman_active": false, "kinetic_energy": "O 91%", "motion": "stretches W–O"}, {"frequency_cm-1": 880, "symmetry": "Ag", "relative_intensity": null, "raman_active": true, "kinetic_energy": "O 97%", "motion": "stretches W–O"}], "all_absorbing_lines_cm-1": [180, 214, 223, 261, 268, 311, 322, 343, 439, 455, 510, 542, 658, 730, 845], "their_relative_intensities": [2, 10, 4, 31, 22, 39, 24, 13, 10, 10, 22, 98, 46, 100, 16]}, "measured": ["The measured highest Raman-active phonon that isn't an LO mode is 892 cm⁻¹, at room temperature, by Raman scattering, on a single crystal (Prosnikov et al., arXiv:1705.11137, 2017).", "A measured frequency includes anharmonicity, which a harmonic one leaves out, and a mode that the measurement doesn't see can lie higher."], "ground_state": {"method": "r²SCAN+U", "program": "dft", "energy_above_hull_meV_per_atom": 0, "magnetic_order": "antiferromagnetic"}, "notes_on_the_results": {"notes": ["Perturbation theory here doesn't take r²SCAN+U with spin, so the crystal was relaxed again in PBEsol+U, with a U of 6.2 eV on Ni and 6.2 eV on W. These results are for that crystal, and the structure that is given is the one from which it began. The new cell is the same size, and its gap on the k-mesh is 3.08 eV.", "The measured lines, matched by symmetry and order, are from Prosnikov et al. (arXiv:1705.11137; at 300 K).", "The second strongest line, at 542 cm⁻¹, is 98% as strong as the strongest, so a small error could make them change places.", "The Born charges, as means over directions and each element's atoms, are 2.64 for Ni, 6.54 for W and −2.30 for O."]}, "run_times": {"this_property": ["PBEsol+U single point (24 atoms, 36 k-points, spin-polarised): 15 s on 4 vCPUs (Intel Xeon).", "PBEsol+U single point (24 atoms, 150 k-points, spin-polarised): 20 s on 16 vCPUs (Intel Xeon).", "PBEsol+U relaxation (24 atoms, 36 k-points, spin-polarised, 6 steps): 61 s on 16 vCPUs (Intel Xeon).", "PBEsol+U single point with band energies, 2 runs (24 atoms, 150 k-points, spin-polarised): 34 s (bands at 93 k-points) and 53 s (bands at 55 k-points) on 16 vCPUs (Intel Xeon).", "PBEsol+U DFPT Γ-point phonons, permittivity and Born charges with their ground state (24 atoms, 36 k-points, 144-point k-mesh for the field's response in a reduced basis, spin-polarised): 35 min on 16 vCPUs (AMD EPYC).", "Together these used 10 vCPU-hours."]}}